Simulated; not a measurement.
{"formula": "ScHfGa3", "space_group": "Cmcm", "property": "Bader charges", "method": {"name": "r²SCAN, with Bader's analysis of the density", "program": "our DFT code", "known_error": "In our tests on over 100 crystals, our DFT code's and VASP's mean charges of an element differed by 0.01 e in the median, and by about 0.3 e at most, in perchlorates, where our DFT code's match a calculation with all the electrons."}, "notes": ["Sites are numbered by element in the order of the structure's list, and are given only where an element's atoms differ by 0.05 e or more.", "A Bader charge is not an oxidation state: in a salt it's usually smaller, and in an alloy it also counts how the atoms share the space.", "Our own script averages the atoms' charges, and gives any maximum of the density on a bond between two like atoms of a non-metal or metalloid to those atoms.", "Electrons between the atoms, as in an electride, count as an atom's unless the density has a maximum there.", "The values leave out spin–orbit coupling."], "values": {"mean_charges_e": {"Sc": 1.44, "Hf": 1.11, "Ga": -0.85}, "charges_of_unlike_sites_e": {"Ga1": -0.81, "Ga2": -0.7, "Ga3": -1.03}, "mean_basin_volumes_Å3": {"Sc": 12.0, "Hf": 16.7, "Ga": 20.1}}, "structure": {"cell": {"a": 3.36, "b": 25.449, "c": 4.171}, "sites": [["Sc", "4c", 0, 0.0741, 0.25], ["Hf", "4c", 0, 0.7867, 0.25], ["Ga", "4c", 0, 0.3794, 0.25], ["Ga", "4c", 0, 0.4754, 0.25], ["Ga", "4c", 0, 0.6764, 0.25]], "relaxed_in": "r²SCAN", "starting_structure": "a calculated one from the Alexandria database"}, "ground_state": {"method": "r²SCAN", "program": "our DFT code", "energy_above_hull_meV_per_atom": 37, "magnetic_order": "none"}, "run_times": {"this_property": ["Our DFT code, r²SCAN single point with Bader charges (10 atoms, 540 k-points): 48 s on 4 vCPUs (AMD EPYC)."]}}